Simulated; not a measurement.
{"formula": "La3RhAg2", "space_group": "Cmmm", "property": "electric field gradients and quadrupole couplings", "method": {"name": "r²SCAN", "program": "dft", "known_error": "In our tests on 74 crystals, 83 quadrupole couplings of various elements lay typically 10% from the measured ones, and within 25% four times in five, though small ones can be far off."}, "notes": ["The gradients are for atoms at rest. Vzz is the tensor's principal value of largest size. A coupling is the size of eQVzz/h, for the isotope's tabulated quadrupole moment Q (Stone, IAEA, INDC(NDS)-0833, 2021). A site's number counts its element's sites in the structure's order."], "caution": "Some of these results are doubtful; see the notes after them.", "structure": {"cell": {"a": 5.226, "b": 15.637, "c": 7.589}, "sites": [["La", "4k", 0, 0, 0.2387], ["La", "8n", 0, 0.3205, 0.2249], ["Rh", "4i", 0, 0.1451, 0], ["Ag", "2b", 0.5, 0, 0], ["Ag", "2c", 0.5, 0, 0.5], ["Ag", "4j", 0, 0.1637, 0.5]], "relaxed_in": "r²SCAN", "starting_structure": "a calculated one from the Alexandria database"}, "values": {"sites": {"La1": {"Vzz_1e21_V_per_m2": 2.34, "asymmetry": 0.21, "Vzz_axis": "along c", "isotope": "139La", "quadrupole_coupling_size_MHz": 11.6, "highest_NQR_line_MHz": 2.48}, "La2": {"Vzz_1e21_V_per_m2": -3.16, "asymmetry": 0.67, "Vzz_axis": "along c (towards a neighbouring La)", "isotope": "139La", "quadrupole_coupling_size_MHz": 15.8, "highest_NQR_line_MHz": 3.21}, "Rh": {"Vzz_1e21_V_per_m2": -4.14, "asymmetry": 0.53}, "Ag1": {"Vzz_1e21_V_per_m2": -4.16, "asymmetry": 0.19}, "Ag2": {"Vzz_1e21_V_per_m2": 4.84, "asymmetry": 0.79}, "Ag3": {"Vzz_1e21_V_per_m2": -3.2, "asymmetry": 0.4}}}, "ground_state": {"method": "r²SCAN", "program": "dft", "energy_above_hull_meV_per_atom": 47, "magnetic_order": "none"}, "notes_on_the_results": {"notes": ["At Rh, Ag1, Ag2 and Ag3, a coarser mesh of k-points may change the gradient by up to a quarter, or by 0.04 × 10²¹ V/m² where it is small."]}, "run_times": {"this_property": ["r²SCAN single point with electric field gradients, 2 runs (12 atoms): 20 s (576 k-points) and 21 s (320 k-points) on 16 vCPUs (AMD EPYC)."]}}